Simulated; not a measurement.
{"formula": "BiGa2S4", "space_group": "P4/nnc", "property": "band gap", "method": {"name": "HSE06, without phonons or spin–orbit coupling, but for the values that name the coupling", "program": "dft", "known_error": "In our tests on 56 compounds of Tl, Pb or Bi, HSE06 without spin–orbit coupling missed the measured gap by 0.5 eV on average, and was usually too wide."}, "notes": ["HSE06's band edges were sought on its k-mesh, at points where the ground state's bands lie at or near their edges, and where its own levels pointed to a narrower gap. So a place that symmetry doesn't fix is usually taken from those bands, and is only rough.", "The change that spin–orbit coupling makes to the gap is from HSE06 made self-consistent with it.", "In our tests on 16 gaps under 4 eV, HSE06 with the coupling was 0.2 eV narrower than measured on average, and it can be 1 eV narrower in an ionic crystal.", "Coordinates of k are in the reciprocal axes of the conventional cell."], "values": {"band_gap_eV": 3.3, "gap_type": "indirect", "valence_top_at": "A", "conduction_bottom_at": "near k = (0.4, 0, 0)", "least_direct_gap_eV": 3.44, "least_direct_gap_at": "near k = (0.5, 0.29, 0.1)", "band_gap_with_spin_orbit_eV": 2.4, "least_direct_gap_with_spin_orbit_eV": 2.61}, "structure": {"origin_choice": 2, "cell": {"a": 7.594, "c": 12.115}, "sites": [["Bi", "4e", 0.25, 0.25, 0.1201], ["Ga", "4c", 0.25, 0.75, 0.75], ["Ga", "4d", 0.25, 0.75, 0], ["S", "16k", 0.0891, 0.5903, 0.6252]], "relaxed_in": "r²SCAN", "starting_structure": "a calculated one from the Materials Project"}, "ground_state": {"method": "r²SCAN", "program": "dft", "energy_above_hull_meV_per_atom": 0, "band_gap_eV": 2.89, "band_gap_with_spin_orbit_eV": 2.05, "magnetic_order": "none"}, "run_times": {"this_property": ["HSE06 single point with band energies (28 atoms, 18 k-points, bands at 4 k-points): 2.3 min on 32 vCPUs (Intel Xeon).", "HSE06 single point with band energies (28 atoms, 8 k-points, bands at 4 k-points): 4.4 min on 16 vCPUs (AMD EPYC).", "HSE06+SOC single point with band energies (28 atoms, 8 k-points, bands at 4 k-points): 4.1 h on 8 vCPUs (Intel Xeon).", "Together these used 36 vCPU-hours."]}}